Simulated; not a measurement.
{"fragment": "CCHCHCCHO", "formula": "C5H3O", "face": "Ir(111)", "about": "Part of a network of reactions for the thermal atomic layer deposition of Ir on itself. The slab was cut from the crystal at rev-vdW-DF2's lattice (a = 3.859 Å), and is 11.1 Å thick, with its lowest 67% of atoms held. In rev-vdW-DF2's tests of this slab with Cl, CO and an adatom, a finer k-mesh than the energies' moved an energy of adsorption by up to 0.02 eV (1.0%), a wider cell (where the site was the same) by 0.05 eV (2.3%), and more held layers by 0.06 eV (2.9%), where the percentages are of those energies' mean size.", "method": "Plane-wave PAW DFT. rev-vdW-DF2 made the structures and vibrations, from starts that learned potentials proposed, and r²SCAN+rVV10, optB88-vdW and RPBE are single points on those structures. optB88-vdW is close kin to rev-vdW-DF2, so their agreement shows little, and RPBE has no dispersion, so it binds large fragments too weakly. A star marks what is adsorbed. Each fragment is alone in its cell on a clean face, where a film that grows is crowded and rough. Energies are electronic, with no zero-point energy unless they say so. The slab is Ir96, with its lowest 64 atoms held, in a cell of 1.03 nm² by 27.5 Å, with a dipole correction. Its k-mesh is 2×2 shifted for structures and 3×3 shifted for energies, which are extrapolated from a Gaussian smearing of 0.2 eV. Each energy had a search for lower electronic states. rev-vdW-DF2's also tested for a magnet, and the other methods have spin only where it found one. Free molecules and solids were relaxed in rev-vdW-DF2 too, in cells and meshes of their own, and each method has one cutoff for them and the slab. Atoms count as bonded within 1.22 times the sum of their covalent radii plus 0.1 Å, and hollows of different stacking aren't told apart. Wavenumbers are with the slab held still, so by the reduced mass the stretch of a bond to one of its atoms is too low, by up to about half where that atom is much the lighter.", "search": "The learned potential PET-MAD relaxed 112 starts, which were made by docking it at random sites. It then tried 96 changes to the lowest. Another learned potential relaxed 144 more starts. DFT relaxed 5 of the proposed structures.", "known_errors": ["Against 9 binding energies of H, O and small molecules on Ru, Rh and Ir, derived from measurements, the mean absolute error was 0.33 eV (29% of the mean size) in rev-vdW-DF2, 0.49 (43%) in r²SCAN+rVV10, 0.33 (29%) in optB88-vdW and 0.29 (25%) in RPBE. In rev-vdW-DF2, all of them were too strong. RPBE's error is mostly that of NH₃ and two alkanes, which it binds too weakly or not at all. In rev-vdW-DF2, 7 differences between them of over 0.2 eV (0.61 on average) were 25% off, and 100% had the right sign. So rev-vdW-DF2 missed our pass mark (0.2 eV and 25%, with differences under 50% off and 85% right in sign). Trends between faces are barely tested. No measured case had a halogen, a precursor or a large ligand, or was on Mo or a compound.", "A random 75 early fragments were searched again, about three times as hard and from another seed. In rev-vdW-DF2 that found a state over 0.1 eV lower (3% of a mean formation energy) in 6 of them, by at most 0.8 eV. The larger ones among them had had about 50 to 65 starts on PET-MAD, where later ones have 112."], "first_starts_that_became_something_else_on_PET-MAD": {"CHCCHCHCO*": 1, "CCHCCCHO* + H*": 1}, "formation_energy_eV": {"reaction": "5 CH4(g) + H2O(g) → CCHCHCCHO* + 9.5 H2(g)", "rev-vdW-DF2": 5.2, "r²SCAN+rVV10": 5.71, "optB88-vdW": 5.35, "RPBE": 7.34, "range": "2.14 eV, 36% of their mean size (0.51 eV without RPBE)", "signs": "agree"}, "in_rev-vdW-DF2": {"bonded": "C to 3 Ir; C to 1 Ir (×2); C to 2 Ir; O to 1 Ir", "bonds_to_the_slab_Å": {"C1–Ir(s)": [2.0, 2.03, 2.07], "C2–Ir(s)": [2.27], "C4–Ir(s)": [2.18], "C6–Ir(s)": [2.08, 2.14], "O9–Ir(s)": [2.11]}, "own_bonds_Å": {"C1–C2": 1.44, "C2–H3": 1.09, "C2–C4": 1.5, "C4–H5": 1.1, "C4–C6": 1.5, "C6–C7": 1.43, "C7–H8": 1.1, "C7–O9": 1.27}, "bader_charge_e": -0.79, "bader_charges_e": {"C1": -0.39, "C2": -0.05, "H3": 0.08, "C4": -0.07, "H5": 0.05, "C6": -0.23, "C7": 0.78, "H8": 0.07, "O9": -1.03}, "work_function_eV": {"clean": 5.75, "with_it": 4.86}, "d_band_centre_of_the_bonded_atoms_when_clean_eV": -2.13, "largest_move_of_a_slab_atom_Å": 0.14, "wavenumbers_cm-1": "115 204 274 284 325 341 407 466 521 533 548 593 727 795 885 892 923 1006 1119 1143 1232 1290 1304 1413 2952 2990 3058", "poses_and_their_eV_above_it_on_the_structures_mesh": [["C to 3 Ir; C to 1 Ir (×2); C to 2 Ir; O to 1 Ir", 0.0], ["C to 3 Ir; C to 1 Ir (×2); O to 1 Ir", 0.02], ["C to 3 Ir; C to 1 Ir (×2); C to 2 Ir; O to 1 Ir", 0.08], ["C to 3 Ir; C to 1 Ir (×2); O to 1 Ir", 0.09]], "structure_Å": "C1 0.00 0.00 1.27; C2 0.50 -1.06 2.10; H3 1.25 -0.92 2.89; C4 -0.35 -2.30 2.06; H5 -0.19 -3.03 2.85; C6 -1.77 -1.96 1.65; C7 -2.81 -1.55 2.54; H8 -2.74 -1.74 3.62; O9 -3.87 -0.95 2.16; Ir(s) -1.43 -0.72 0.02; Ir(s) 1.47 -0.80 0.06; Ir(s) 0.05 1.64 0.14; Ir(s) 0.11 -3.16 0.11; Ir(s) -2.64 -3.13 0.09; Ir(s) -4.11 -0.73 0.08"}, "run_times": ["a search for a fragment's poses with the learned potential PET-MAD (105 atoms): 910 s on 16 vCPUs (AMD EPYC).", "relaxations with a learned potential, and not DFT (105 atoms): 20 s on one shared H100.", "rev-vdW-DF2 relaxation of a slab, 6 runs (96 to 105 atoms): 58 to 479 s each on 16 vCPUs (AMD EPYC).", "rev-vdW-DF2 single point on a slab, with a search for lower electronic states, 4 runs (96 to 105 atoms): 30 to 1,253 s each on 16 vCPUs (AMD EPYC, Intel Xeon).", "r²SCAN+rVV10 single point on a slab, with a search for lower electronic states, 2 runs (96 to 105 atoms): 206 to 439 s each on 16 vCPUs (AMD EPYC).", "optB88-vdW single point on a slab, with a search for lower electronic states, 2 runs (96 to 105 atoms): 52 to 108 s each on 16 vCPUs (AMD EPYC).", "RPBE single point on a slab, with a search for lower electronic states, 2 runs (96 to 105 atoms): 39 to 83 s each on 16 vCPUs (AMD EPYC).", "rev-vdW-DF2 force constants of an adsorbate by finite differences in the DFT code, 2 runs (105 atoms): 705 to 950 s each on 16 vCPUs (AMD EPYC)."]}